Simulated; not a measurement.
{"formula": "Zr2Nb3Fe", "space_group": "R-3m", "property": "magnetic ground state among collinear orders", "method": {"name": "r²SCAN", "program": "dft", "known_error": "On metals of V to Ni other than oxides and halides in our tests, it told rightly whether a magnet has a net moment or is an antiferromagnet in 82 of 96, made strong magnets' net moments 14% too large on average, and gave moments to 13 of 22 that have no magnetic order. Its competing phases and elements may have used any of our builds. Put on one zero, their energies agreed within 0.13 meV per atom in nine of ten, but about one magnetic run in fifty ended in another state."}, "notes": ["The moments are spins alone, and a site's is that within a sphere whose radius is about 0.4 of its atom's shortest bond.", "r²SCAN puts the magnetic metals Cr, Fe and Co too low in energy beside many of their compounds, so one that has been made can seem unstable, most of all where that element is among its competing phases.", "Plain r²SCAN's moments in the antiferromagnetic metals that we tested were about right where the measured ones are large, but 1 to 2 μB too high where those are about 2 μB or less. Plain r²SCAN also gives moments, small or large, to many metals that have no magnetic order."], "caution": "Some of these results are doubtful; see the notes after them.", "structure": {"cell": {"a": 5.515, "c": 12.886}, "sites": [["Zr", "6c", 0, 0, 0.3743], ["Nb", "9d", 0.5, 0, 0.5], ["Fe", "3a", 0, 0, 0]], "relaxed_in": "r²SCAN", "starting_structure": "a guess, made by putting other elements into another crystal's structure, and relaxing or resizing it with learned potentials"}, "values": {"magnetic_order": "antiferromagnetic", "kind_of_order_is_decided_in_this_method": true, "net_moment_μB_per_formula_unit": 0.0, "site_moments_μB": {"Zr": [0.19, -0.19], "Fe": [2.16, -2.16]}, "list_of_orders": [{"order": "the ground state's order (spins opposed in all of the Fe–Fe pairs at 5.37 Å)", "energy_meV_per_magnetic_atom": -135}, {"order": "spins opposed in 2/3 of the Fe–Fe pairs at 5.37 Å", "energy_meV_per_magnetic_atom": -52}, {"order": "parallel spins", "energy_meV_per_magnetic_atom": 0}, {"order": "spins opposed in 1/3 of the Fe–Fe pairs at 5.37 Å", "energy_meV_per_magnetic_atom": 0.7}]}, "ground_state": {"method": "r²SCAN", "program": "dft", "energy_above_hull_meV_per_atom": 40}, "notes_on_the_results": {"notes": ["By their coarse meshes of k-points, the list's energies can be several meV off.", "Spins are opposed in all of the Fe–Fe pairs at 5.35 Å and in none at 5.52 Å. The spins form alternating (001) layers, 4.3 Å apart.", "This is the lowest state found from nine collinear starts. The list's distances and energies, per Fe, are from rougher runs with fewer k-points, on the structure relaxed from parallel spins. With the two compared states relaxed and with the full k-points, this state lies 140 meV per Fe below parallel spins. The list leaves out the state without moments, which lies at +170."]}}